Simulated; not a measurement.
{"reaction": "VI4 + H2O → VI3(OH) + HI", "what": "Exchange of I in vanadium tetraiodide with H2O, in the gas", "ligands": {"OH": "hydroxo"}, "about": "Each species is calculated as one uncharged molecule in vacuum, in its lowest form found, whatever its form in a real solid, liquid or vapour. Molecules are chosen to fill series, and some have never been made.", "series": ["Exchange of I in MI4 with H2O, in the gas", "Exchange of X in VX4 with H2O, in the gas"], "method": {"program": "Our DFT code, in Gaussian basis sets, with all electrons and scalar relativity (X2C).", "structures": "Shapes, conformers and spins were searched with the learned potential OrbMol-v2. The lowest few of each spin were then relaxed in PBE0-D3(BJ), which also gave the harmonic vibrations. That used x2c-TZVPPall on C and H, and the energies' basis on other atoms.", "energies": "Single points on those structures, each with a search for lower electronic states, in x2c-TZVPPall (quadruple zeta from K on) with added diffuse functions, and with no counterpoise correction. Open shells are unrestricted, and so is a singlet where that lowers it. Each species has the spin that is lowest in ωB97M-V, which is the main method. ωB97M(2) is a double hybrid. Its second-order term can fail badly for a partly filled d shell, above all in the first row.", "CCSD(T)": "On restricted Hartree–Fock orbitals, in x2c-TZVPPall, plus MP2's change on going to x2c-QZVPPall with added diffuse functions. Hf to Hg instead have cc-pwCVTZ-PP and cc-pwCVQZ-PP, with core potentials. The valence is correlated, with any shells just under it, and the rest is frozen. It isn't extrapolated to a complete basis. Where CCSD(T)'s reference wasn't Hartree–Fock's lowest determinant, both runs of MP2 kept that reference, by maximum overlap. ", "ωB97M-V in PySCF": "A repeat in a second code, PySCF, on the same structures, in def2-TZVPPD, which has core potentials beyond Kr and otherwise no relativity.", "thermal_terms": "An ideal gas at 1 bar, of rigid rotors with PBE0-D3(BJ)'s unscaled harmonic vibrations. The entropy of modes under about 100 cm⁻¹ is damped by Grimme's formula. Only one conformer counts, so entropies and free energies of floppy molecules are rough. All the methods share these terms, and the spin–orbit shift.", "charges_and_bond_orders": "Intrinsic charges and spin populations come from our DFT code's own form of intrinsic atomic orbitals, and bond orders are Wiberg–Mayer indices in similar orbitals.", "spin_orbit_coupling": "Its shift is that of self-consistent two-component PBE0, in a triple-zeta basis with spin–orbit core potentials on heavy atoms. A light degenerate radical has its first-order lowering instead, and a free F, Cl or Br atom has its hydride's shift plus that lowering (an atom's from our DFT code's built-in PBE atom)."}, "check_against_measurements": "This reaction counts as unchecked, as the check had too few cases like it. On 30 measured exchange enthalpies (nearly all the mean, per ligand, of replacing all of a centre's halides, methyls or hydrides with HF or water), ωB97M-V is off by a mean of 5 kJ/mol (11%), and passes the marks that were set beforehand.", "check_of_the_search": "Of 139 random reactions that were searched again, with 2.5 times the effort and other random starts, 0 of 263 species and 2 of 32 saddles came out over 4 kJ/mol lower. The largest fall in a barrier was 41 kJ/mol (13%). The reaction enthalpies moved by a mean of 0.1 kJ/mol (0.04%). That leaves out 1 whose repeat hadn't ended.", "doubts": ["Some of these results are doubtful; see the notes after them."], "products_less_reactants": {"enthalpy_at_298_K_kJ_per_mol": {"ωB97M-V": -1.3, "PBE0-D3(BJ)": 16.6, "r²SCAN-D4": 11.2, "ωB97M(2)": 36.6, "CCSD(T)": 16.1, "ωB97M-V in PySCF": 0.8}, "agreement": "The 6 values leave its sign open, as at least one is within 4 kJ/mol of zero. They span 38 kJ/mol.", "its_parts_kJ_per_mol": {"ωB97M-V electronic energy": 9.2, "spin–orbit shift": 1.5, "PBE0-D3(BJ) zero-point energy": -10.5, "heating to 298 K": -1.5}, "PBE0-D3(BJ)_entropy_at_298_K_J_per_mol_K": 21, "ωB97M-V_Gibbs_energy_at_1_bar_kJ_per_mol": {"298 K": -7, "500 K": -13, "700 K": -20}, "D3(BJ)_dispersion's_part_of_PBE0's_value_kJ_per_mol": 7.0}, "barrier": {"path": "One step, in the reactant's spin, in which one molecule of the co-reactant binds to the centre, and passes a hydrogen to the leaving ligand's donor atom. No other mechanism was searched, and one may be faster. Any complex of the two reactants isn't calculated here. Where a Lewis acid meets a base such as NH3 or H2O, the barrier from their complex can be higher by 100 kJ/mol or more.", "search": "It's the lowest found in 16 tries with the learned potential OrbMol-v2, refined in PBE0-D3(BJ). It was followed downhill to both sides in PBE0-D3(BJ) too.", "check_against_measurements": "This kind of step is unchecked, as the check had no such case. A check on 9 measured activation energies (of β-hydride elimination from alkyls of B, Al and Ga, and of the decay of SiH4, Si2H6 and GeH4) missed its marks, as only 5 gave a saddle in PBE0. With ωB97M-V added for such saddles, 9 of the same cases give one, and ωB97M-V is off by a mean of 10 kJ/mol (6.3%), and most on Si2H6, whose saddle lies under its products. Its changes between like molecules are 83% off, and too few are clear for a verdict.", "from_the_separate_reactants_to_the_saddle_without_tunnelling": {"enthalpy_at_298_K_kJ_per_mol": {"ωB97M-V": 44.5, "PBE0-D3(BJ)": 40.0, "r²SCAN-D4": 33.8, "ωB97M(2)": 71.1, "CCSD(T)": 50.9, "ωB97M-V in PySCF": 45.4}, "agreement": "The 6 values agree on its sign. They span 37 kJ/mol, or 84% of ωB97M-V's.", "its_parts_kJ_per_mol": {"ωB97M-V electronic energy": 59.0, "spin–orbit shift": -0.1, "PBE0-D3(BJ) zero-point energy": -11.2, "heating to 298 K": -3.3}, "PBE0-D3(BJ)_entropy_at_298_K_J_per_mol_K": -126, "ωB97M-V_Gibbs_energy_at_1_bar_kJ_per_mol": {"298 K": 82, "500 K": 109, "700 K": 136}, "D3(BJ)_dispersion's_part_of_PBE0's_value_kJ_per_mol": -8.1}, "saddle_in_PBE0-D3(BJ)": {"imaginary_wavenumber_cm⁻¹": 870, "breaking": [{"bond": "O–H", "length_Å": 1.268, "order": 0.34}, {"bond": "V–I", "length_Å": 3.491, "order": 0.16}], "forming": [{"bond": "I–H", "length_Å": 1.827, "order": 0.59}, {"bond": "V–O", "length_Å": 1.84, "order": 0.72}], "moving_hydrogen's_intrinsic_charge_e": 0.22, "centre's_intrinsic_charge_e": 1.01, "atoms_Å": "V 0.000 0.000 0.000; I 0.151 -2.570 -2.357; I -2.000 -1.129 0.934; I -0.326 1.564 -1.896; I 0.799 1.475 1.877; O 1.496 -1.065 -0.127; H 1.237 -1.884 -1.059; H 2.299 -1.015 0.400"}}, "rates": {"method": "Transition-state theory for this one path, with no tunnelling or recrossing, for a free precursor molecule in 100 Pa of the co-reactant. It's capped where the step or its reverse would outrun the collisions of hard spheres 5 Å across. Where the two bind by over about 90 kJ/mol, most of the precursor can be held as their complex, and reacts more slowly than this. It's the forward rate alone, in the high-pressure limit, so a small molecule at a reactor's pressure can be far slower, and a surface far faster. The rates aren't checked against measurements, and an error of 10 kJ/mol changes one 8-fold at 300 °C. The methods share their entropies, whose error can be tenfold too, and isn't in the spread.", "200 °C": {"log10_of_the_rate_per_s": {"ωB97M-V": -1.7, "PBE0-D3(BJ)": -1.2, "r²SCAN-D4": -0.5, "ωB97M(2)": -4.6, "CCSD(T)": -2.4}, "spread_across_methods_in_powers_of_ten": 4.1, "in_ωB97M-V": {"set_by": "the saddle", "ΔH_kJ_per_mol": 45, "log10_of_the_prefactor_of_exp(−ΔH/RT)_per_s": 3.3}}, "300 °C": {"log10_of_the_rate_per_s": {"ωB97M-V": -0.8, "PBE0-D3(BJ)": -0.4, "r²SCAN-D4": 0.2, "ωB97M(2)": -3.2, "CCSD(T)": -1.4}, "spread_across_methods_in_powers_of_ten": 3.4, "in_ωB97M-V": {"set_by": "the saddle", "ΔH_kJ_per_mol": 46, "log10_of_the_prefactor_of_exp(−ΔH/RT)_per_s": 3.4}}, "400 °C": {"log10_of_the_rate_per_s": {"ωB97M-V": -0.2, "PBE0-D3(BJ)": 0.2, "r²SCAN-D4": 0.7, "ωB97M(2)": -2.2, "CCSD(T)": -0.7}, "spread_across_methods_in_powers_of_ten": 2.9, "in_ωB97M-V": {"set_by": "the saddle", "ΔH_kJ_per_mol": 48, "log10_of_the_prefactor_of_exp(−ΔH/RT)_per_s": 3.5}}}, "species": [{"species": "VI4", "name": "vanadium tetraiodide", "formula": "I4V", "spin": "doublet", "⟨S²⟩_in_ωB97M-V": 0.799, "starts_relaxed": {"by the learned potential": 16, "by DFT, until clearly higher": 5}, "in_PBE0-D3(BJ)": {"bonds_to_the_centre": [{"ligand": "I", "count": 4, "distances_Å": {"V–I": 2.485}, "bond_order": 1.11, "relaxed_force_constant_N_per_m": 178, "ligand's_intrinsic_charge_e": -0.21}], "angles_degrees": {"I–V–I": [108, 110]}, "centre's_charge_e": {"intrinsic": 0.83, "Bader": 1.45}, "centre's_intrinsic_spin_population": 1.27, "dipole_moment_D": 0.0, "highest_filled_level_eV": -7.31, "orbital_gap_eV": 2.71, "zero_point_energy_kJ_per_mol": 8.5, "entropy_at_298_K_J_per_mol_K": 424, "strongest_harmonic_infrared_bands_[cm⁻¹,km/mol]": [[316, 146], [339, 42]], "atoms_Å": "V 0.000 0.000 0.000; I 0.493 -2.256 -0.919; I -2.428 0.225 0.483; I 0.701 1.678 -1.693; I 1.234 0.353 2.129"}}, {"species": "H2O", "name": "water", "formula": "H2O", "smiles": "O", "spin": "singlet"}, {"species": "VI3(OH)", "name": "hydroxotriiodovanadium", "formula": "HI3OV", "spin": "doublet", "⟨S²⟩_in_ωB97M-V": 0.776, "starts_relaxed": {"by the learned potential": 24, "by DFT, until clearly higher": 6}, "in_PBE0-D3(BJ)": {"bonds_to_the_centre": [{"ligand": "I", "count": 2, "distances_Å": {"V–I": 2.508}, "bond_order": 1.05, "relaxed_force_constant_N_per_m": 168, "ligand's_intrinsic_charge_e": -0.27}, {"ligand": "I", "count": 1, "distances_Å": {"V–I": 2.493}, "bond_order": 1.1, "relaxed_force_constant_N_per_m": 180, "ligand's_intrinsic_charge_e": -0.23}, {"ligand": "OH", "count": 1, "distances_Å": {"V–O": 1.729}, "bond_order": 1.11, "relaxed_force_constant_N_per_m": 438, "ligand's_intrinsic_charge_e": -0.27}], "angles_degrees": {"I–V–I": [106, 109, 110], "I–V–O": [108, 115]}, "centre's_charge_e": {"intrinsic": 1.04, "Bader": 1.67}, "centre's_intrinsic_spin_population": 1.15, "dipole_moment_D": 1.46, "highest_filled_level_eV": -7.27, "orbital_gap_eV": 3.03, "zero_point_energy_kJ_per_mol": 40.7, "entropy_at_298_K_J_per_mol_K": 426, "strongest_harmonic_infrared_bands_[cm⁻¹,km/mol]": [[248, 192], [331, 70], [592, 203], [793, 146], [3847, 221]], "atoms_Å": "V 0.000 0.000 0.000; I 0.933 -1.608 1.684; I 0.602 -0.917 -2.257; I 1.068 2.233 0.299; O -1.723 -0.018 0.143; H -2.265 -0.809 0.050"}}, {"species": "HI", "name": "hydrogen iodide", "formula": "HI", "smiles": "I", "spin": "singlet"}], "notes_on_the_results": {"doubts": ["Our DFT code warned of VI4 in CCSD(T) (reference not lowest), so that method's value is less sure."]}, "run_times": ["search over shapes, conformers and spins, with the learned potential OrbMol-v2, 4 runs (2 to 6 atoms): 10 to 27 s each on 4 vCPUs (AMD EPYC).", "PBE0-D3(BJ) relaxations and vibrations, in our DFT code, 2 runs (5 to 6 atoms): 3,914 to 3,985 s each on 8 vCPUs (AMD EPYC).", "single points in four functionals, with PBE0's charges and bond orders, in our DFT code, 3 runs (5 to 8 atoms): 329 to 676 s each on 8 vCPUs (AMD EPYC).", "PBE0-D3(BJ) relaxations and vibrations, in our DFT code, 2 runs (2 to 3 atoms): 7 to 9 s each on 4 vCPUs (AMD EPYC).", "single points in four functionals, with PBE0's charges and bond orders, in our DFT code, 2 runs (2 to 3 atoms): 8 to 13 s each on 4 vCPUs (AMD EPYC).", "PBE0 single points without and with spin–orbit coupling, in our DFT code, 4 runs (2 to 6 atoms): 3 to 349 s each on 4 vCPUs (AMD EPYC).", "CCSD(T) in a triple-zeta basis, and MP2 in a quadruple-zeta one, in our DFT code, in which at least one calculation stopped for want of memory, 2 runs (5 atoms): 1,300 to 1,641 s each on 16 vCPUs (AMD EPYC).", "CCSD(T) in a triple-zeta basis, and MP2 in a quadruple-zeta one, in our DFT code, 2 runs (5 atoms): 4,072 to 5,515 s each on 32 vCPUs (AMD EPYC, Intel Xeon).", "CCSD(T) in a triple-zeta basis, and MP2 in a quadruple-zeta one, in our DFT code, 2 runs (2 to 3 atoms): 3 s each on 4 vCPUs (AMD EPYC).", "CCSD(T) in a triple-zeta basis, and MP2 in a quadruple-zeta one, in our DFT code (6 atoms): 2,088 s on 16 vCPUs (AMD EPYC).", "search for the saddle point, with the learned potential OrbMol-v2 (8 atoms): 106 s on 4 vCPUs (AMD EPYC).", "PBE0-D3(BJ) saddle search and vibrations, in our DFT code (8 atoms): 3,942 s on 8 vCPUs (AMD EPYC).", "PBE0 single points without and with spin–orbit coupling, in our DFT code (8 atoms): 184 s on 8 vCPUs (AMD EPYC).", "CCSD(T) in a triple-zeta basis, and MP2 in a quadruple-zeta one, in our DFT code (8 atoms): 191 s on one H200."]}